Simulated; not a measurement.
{"formula": "Ti4CN3", "space_group": "R-3m", "property": "electric field gradients and quadrupole couplings", "method": {"name": "r²SCAN", "program": "dft", "known_error": "In our tests on 74 crystals, 83 quadrupole couplings of various elements lay typically 10% from the measured ones, and within 25% four times in five, though small ones can be far off."}, "notes": ["The gradients are for atoms at rest. Vzz is the tensor's principal value of largest size. A coupling is the size of eQVzz/h, for the isotope's tabulated quadrupole moment Q (Stone, IAEA, INDC(NDS)-0833, 2021). A site's number counts its element's sites in the structure's order."], "caution": "Some of these results are doubtful; see the notes after them.", "structure": {"cell": {"a": 3.008, "c": 29.523}, "sites": [["Ti", "6c", 0, 0, 0.1257], ["Ti", "6c", 0, 0, 0.3748], ["C", "3a", 0, 0, 0], ["N", "3b", 0, 0, 0.5], ["N", "6c", 0, 0, 0.2488]], "relaxed_in": "r²SCAN", "starting_structure": "a calculated one from the Materials Project"}, "values": {"sites": {"Ti1": {"Vzz_1e21_V_per_m2": 0.04, "asymmetry": 0.0, "isotope": "49Ti", "quadrupole_coupling_size_MHz": 0.248, "highest_NQR_line_MHz": 0.053}, "Ti2": {"Vzz_1e21_V_per_m2": 0.14, "asymmetry": 0.0, "isotope": "49Ti", "quadrupole_coupling_size_MHz": 0.831, "highest_NQR_line_MHz": 0.178}, "C": {"Vzz_1e21_V_per_m2": 0.06, "asymmetry": 0.0}, "N1": {"Vzz_1e21_V_per_m2": -0.06, "asymmetry": 0.0, "Vzz_axis": "along c", "isotope": "14N", "quadrupole_coupling_size_MHz": 0.032, "highest_NQR_line_MHz": 0.024}, "N2": {"Vzz_1e21_V_per_m2": -0.13, "asymmetry": 0.0, "Vzz_axis": "along c", "isotope": "14N", "quadrupole_coupling_size_MHz": 0.066, "highest_NQR_line_MHz": 0.049}}}, "ground_state": {"method": "r²SCAN", "program": "dft", "energy_above_hull_meV_per_atom": 11, "magnetic_order": "none"}, "notes_on_the_results": {"notes": ["By Löwdin's projections, N1's p orbital along the axis of Vzz holds 1.44 electrons, and the two across it 1.44 each on average; N2's p orbital along the axis of Vzz holds 1.44 electrons, and the two across it 1.44 each on average. These counts move charge from anions to cations, so they compare only between sites with like neighbours, and to about 0.03 electron. In our tests an imbalance of under 0.2 electron followed the gradient poorly.", "At Ti1, Ti2 and C, a coarser mesh of k-points may change the gradient by up to a quarter, or by 0.04 × 10²¹ V/m² where it is small."]}, "run_times": {"this_property": ["r²SCAN single point with electric field gradients (8 atoms, 5,488 k-points): 5 s on 16 vCPUs (AMD EPYC).", "r²SCAN single point with electric field gradients (8 atoms, 2,646 k-points): 16 s on 4 vCPUs (AMD EPYC).", "r²SCAN single point (8 atoms, 1,024 k-points): 7 s on 4 vCPUs (AMD EPYC).", "Together these used 2.9 vCPU-minutes."]}}